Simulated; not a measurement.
{"formula": "MnZrSe3", "space_group": "C2/m", "property": "magnetocrystalline anisotropy and orbital moments", "method": {"name": "r²SCAN with spin–orbit coupling, in the projected form, by second variation", "program": "dft", "known_error": "On insulators with first-row d³ or high-spin d⁵ ions in our tests, it missed the measured anisotropy by up to 0.35 meV per magnetic atom. On eight of those in the DFT code, second variation missed by up to 0.13 meV, which was half of that crystal's measured value, and gave the wrong sign for one with a tiny anisotropy. r²SCAN has no unique form for spins that can tilt. On 60 random magnets with small cells, in the DFT code but with older PAW data and coarser k-meshes, the spin–orbit part in its multicollinear form, which we trust less, differed from the projected form's by a median of 21%, and had the other sign for 6. In the projected form, second variation came within 10% of self-consistent runs for 56 of the 58 of those that had both."}, "notes": ["These values belong to the calculated collinear order, which may well not be the real one, and another order would have others.", "The anisotropy is for 0 K, and includes the dipolar energy. We haven't tested the orbital moments against measurements.", "An element's sites are numbered as they come in the structure.", "The remaining notes are on the crystal's structure and ground state.", "r²SCAN can choose the wrong magnetic order, or give one to a crystal that really has none."], "caution": "Some of these results are doubtful; see the notes after them.", "structure": {"cell": {"a": 6.604, "b": 11.887, "c": 6.619, "beta": 109.81}, "sites": [["Mn", "4g", 0, 0.1636, 0], ["Zr", "4h", 0, 0.3391, 0.5], ["Se", "4i", 0.2522, 0, 0.2524], ["Se", "8j", 0.2459, 0.3201, 0.2496]], "relaxed_in": "r²SCAN", "starting_structure": "a calculated one from the Alexandria database"}, "values": {"anisotropy_constant_MJ_per_m3": 0.13, "anisotropy_energy_meV_per_magnetic_atom": 0.099, "easy_axis": "[−0.89 −0.22 1]", "hard_axis": "[1 −0.10 0.89]", "direction_is_clear_of_the_known_error": false, "orbital_moments_μB": {"spins along [−0.89 −0.22 1]": {"Mn": 0.015}, "spins along [0.02 1 0.56]": {"Mn": 0.013}}}, "ground_state": {"method": "r²SCAN", "program": "dft", "energy_above_hull_meV_per_atom": 85, "magnetic_order": "antiferromagnetic"}, "notes_on_the_results": {"notes": ["In the calculated order, spins are opposed in 1/3 of the Mn–Mn pairs at 3.89 Å. The real crystal's pattern can be another.", "Spin–orbit coupling is added to the collinear state by second variation. In r²SCAN the spin moments within atomic spheres are Mn ±4.37; Se1 ±0.03; Se2 ±0.03 and 0.00 μB. Without spin–orbit coupling, and on a rough k-mesh, the gap is about 0.6 eV.", "The easiest direction comes out as [−0.89 −0.22 1]. Spins along [0.02 1 0.56] cost 0.099 meV per magnetic atom more, and along [1 −0.10 0.89], the hardest, 0.161. The barrier between the first two is K = 0.129 MJ/m³. In our tests on insulators semilocal functionals have missed by as much as this K, so which direction is easiest is in some doubt. The order has less symmetry than the crystal, and this is for the domain whose spins are reversed by the shortest step along [1 −1 0] and kept by that along [110].", "In meV per magnetic atom, the energy along [0.02 1 0.56] less that along [−0.89 −0.22 1] is made of +0.107 from spin–orbit coupling in second variation and −0.008 from the dipolar fields between the atoms (without a sample's shape). Half the change in each element's spin–orbit energy is Mn +0.093, Zr +0.015, Se −0.001. That splits what two elements cause together equally between them, and would add up to the first part if second order were exact.", "Orbital moments are means over a site's atoms, projected on orthogonalised (Löwdin) atomic orbitals, in second variation, and positive where parallel to the atom's spin.", "The dipolar part is summed over the spin density of the run without spin–orbit coupling. It leaves out each atom's field on itself, taking an atom to be all the points that lie nearest to it.", "In its projected form, r²SCAN sees the spin density only along the direction that is being tested, so a tilt of the spins away from that direction has no exchange field.", "The finest k-mesh has 256 points, with a smearing of 0.05 eV. The directions are compared by their free energies at that smearing. The PAW data and the cutoff, of 528 eV, are the defaults of the DFT code.", "The remaining notes are on the crystal's structure and ground state.", "Without a U, the gap in r²SCAN of a compound with moments on an open d shell can be several times too narrow."]}, "run_times": {"this_property": ["r²SCAN single point (20 atoms, 32 k-points, spin-polarised): 16 s on 8 vCPUs (Intel Xeon).", "NumPy and SciPy, dipolar sum over the spin density: 8 s on 8 vCPUs (Intel Xeon).", "r²SCAN single point with force-theorem magnetic anisotropy, continued from the converged state, 2 runs (20 atoms, 32 k-points, spin-polarised): 1.9 min and 6.9 min (256-point k-mesh for the non-self-consistent bands) on 8 vCPUs (Intel Xeon).", "Together these used 73 vCPU-minutes."]}}